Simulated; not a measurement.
{"material": "amorphous Ge₈S₈₃Se₉", "nominal_atomic_percent": {"Ge": 8.0, "S": 83.0, "Se": 9.0}, "how_its_cells_were_made": "A learned potential (a NEP) cooled 6 melts of about 100 atoms (starting temperature 1200 K) at 0.7 K/ps, under 0.3 GPa, and another, PET-MAD, annealed them. VASP, in r²SCAN+rVV10 without spin, then relaxed each glass's atoms and volume at 0 K. The melts were cooled under a load, which was chosen to bring six trial glasses near their measured densities. So fast a quench leaves more disorder than a real glass has, and the composition may really crystallise or unmix.", "cell": "Number 6 of 6. One cell's values scatter about the glass's.", "atoms_in_the_cell": {"Ge": 8, "S": 83, "Se": 9}, "structure": {"method": "A learned potential's quench, last relaxed in r²SCAN+rVV10 by our DFT code.", "cubic_cell_side_angstrom": 13.992, "positions_angstrom": {"Ge": [[6.12, 4.98, 1.27], [5.79, 6.47, 11.81], [9.3, 12.11, 1.87], [0.55, 4.0, 10.58], [12.68, 12.47, 0.73], [5.58, 8.33, 1.02], [3.73, 9.87, 10.57], [1.71, 11.81, 2.22]], "S": [[2.14, 12.51, 11.7], [13.58, 1.98, 10.86], [4.84, 11.03, 3.01], [4.87, 5.44, 7.19], [5.78, 9.6, 9.68], [5.07, 0.4, 11.14], [8.93, 10.32, 13.04], [0.84, 13.48, 7.41], [10.59, 4.23, 7.77], [13.7, 8.67, 6.94], [0.55, 13.51, 1.37], [13.81, 11.31, 4.89], [8.62, 11.86, 4.02], [7.45, 12.91, 0.82], [5.29, 9.28, 7.66], [3.52, 8.09, 1.81], [10.45, 5.78, 6.29], [7.24, 5.19, 5.03], [1.49, 7.96, 7.6], [8.77, 0.21, 9.33], [0.98, 11.27, 10.53], [1.06, 5.22, 12.37], [7.77, 0.81, 0.07], [3.94, 6.55, 10.49], [13.04, 13.29, 8.51], [4.27, 0.64, 12.88], [2.39, 10.85, 9.06], [7.27, 12.76, 9.46], [4.57, 12.29, 6.44], [0.87, 9.97, 1.21], [12.73, 12.88, 12.5], [9.04, 9.92, 4.61], [6.52, 12.84, 11.34], [12.57, 4.04, 7.85], [10.39, 10.78, 11.69], [2.26, 0.41, 8.53], [6.07, 0.5, 4.52], [3.52, 11.14, 12.44], [2.81, 1.16, 4.96], [10.06, 10.55, 7.77], [6.3, 1.84, 1.05], [13.3, 5.37, 9.32], [3.42, 5.89, 5.72], [11.71, 2.4, 11.54], [6.08, 4.07, 6.33], [7.82, 1.97, 8.86], [11.81, 0.7, 7.78], [10.73, 7.54, 9.22], [9.71, 10.06, 0.95], [12.16, 2.58, 13.63], [9.25, 8.87, 8.65], [7.18, 3.28, 2.3], [10.38, 3.06, 0.41], [2.28, 2.46, 8.02], [6.04, 10.75, 6.5], [13.82, 9.26, 4.94], [7.07, 6.89, 1.83], [0.63, 5.9, 3.04], [5.93, 8.49, 12.81], [0.07, 2.67, 2.5], [10.59, 7.43, 11.28], [5.68, 0.01, 6.45], [2.78, 7.98, 11.36], [7.38, 6.24, 10.2], [3.2, 6.23, 0.92], [3.83, 12.37, 1.77], [9.25, 0.83, 5.89], [10.65, 9.97, 5.87], [13.06, 6.26, 4.39], [11.79, 2.84, 4.84], [11.59, 7.12, 3.3], [4.34, 1.66, 3.9], [6.36, 10.25, 1.88], [1.75, 11.87, 4.46], [7.36, 2.85, 10.68], [10.79, 12.82, 11.89], [13.21, 1.61, 4.04], [1.27, 4.04, 3.49], [11.0, 13.54, 1.73], [12.82, 10.31, 1.37], [2.59, 3.42, 9.8], [10.82, 13.63, 6.19], [4.07, 4.84, 2.16]], "Se": [[9.82, 2.2, 4.16], [1.59, 5.82, 6.9], [13.08, 5.87, 13.2], [10.04, 5.6, 2.81], [8.68, 4.62, 10.93], [5.77, 4.42, 13.0], [8.42, 6.54, 6.35], [10.0, 5.29, 0.49], [12.46, 7.97, 12.36]]}}, "density": {"method": "The volume that VASP's r²SCAN+rVV10 gave after the learned potential's quench.", "known_error": "It was about 4% under the measured density in 32 chalcogenide glasses and films.", "g_per_cm3": 2.4}, "thermal_conductivity": {"method": "Calculated by the harmonic theory of Allen and Feldman, in r²SCAN+rVV10 without spin, by our plane-wave PAW DFT code. That relaxed the cell's atoms again at its volume, to 0.003 eV/Å, and found its force constants by perturbation theory, at 300 eV and Γ. They were interpolated to 4×4×4 wavevectors. The long-ranged forces of the Born charges are left out in this cell, where the filled and empty levels at that k-point, which may be a defect's, lie within 0.5 eV, and the levels there are smeared by 0.05 eV. A mode's diffusivity sums its couplings to the others by the heat flux, and we gave that sum's delta function a Gaussian's standard deviation of 0.58 meV, which is four spacings of the lower half of the modes. The modes have Bose–Einstein statistics, and the structure is frozen at every temperature. Anharmonicity, the long free paths of sound waves, any electrons' heat and a film's interfaces are left out.", "known_error": "It usually reads low, and it failed its check on changes. For about 35 chalcogenide glasses and films at room temperature, it gave a median of about 0.75 of the measured value, and 0.6 to 1.15 for eight in ten. Most bulk selenides read about 0.7, as did Ge₂Sb₂Te₅, the best-measured film, while one laboratory's films and two Te-rich glasses mostly read high. It followed the changes among bulk Ge–Ga–Se glasses, but among like tellurides it did worse than assuming none. Other temperatures are unchecked, and many such glasses soften or crystallise below 600 K.", "cautions": ["Some of these results are doubtful; see the notes after them."], "at_300_k_w_per_m_k": 0.155, "along_x_y_and_z_at_300_k_w_per_m_k": [0.173, 0.158, 0.133], "by_temperature_w_per_m_k": {"100 K": 0.14, "150 K": 0.148, "200 K": 0.152, "250 K": 0.154, "300 K": 0.155, "400 K": 0.156, "500 K": 0.157, "600 K": 0.157}, "notes_on_the_results": {"cautions": ["In this cell, some interpolated modes away from Γ are imaginary, and are left out."]}}, "run_times": ["r²SCAN+rVV10 relaxation, perturbation theory and Allen–Feldman sums in our DFT code (100 atoms): 617 s on 16 vCPUs (AMD EPYC)."]}